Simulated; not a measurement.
{"formula": "Y4SnTe2S", "space_group": "Imma", "property": "band gap", "method": {"name": "HSE06, without phonons or spin–orbit coupling, but for the values that name the coupling", "program": "dft", "known_error": "In our tests HSE06 closed several narrow gaps, of up to 0.3 eV, and an optical one of 0.75 eV. A zero can also be false where the real crystal has a lower symmetry."}, "notes": ["The calculation keeps the crystal's symmetry, so it could miss a gap that needs orbitals or charges to order, or atoms to pair."], "values": {"band_gap_eV": 0.0, "band_gap_with_spin_orbit_eV": 0.0}, "structure": {"cell": {"a": 8.467, "b": 8.566, "c": 12.039}, "sites": [["Y", "8h", 0, 0.0255, 0.7548], ["Y", "8i", 0.2414, 0.25, 0.9879], ["Sn", "4a", 0, 0, 0], ["Te", "4b", 0, 0, 0.5], ["Te", "4c", 0.25, 0.25, 0.25], ["S", "4d", 0.25, 0.25, 0.75]], "relaxed_in": "r²SCAN+rVV10", "starting_structure": "a calculated one from the Alexandria database"}, "ground_state": {"method": "r²SCAN+rVV10", "program": "dft", "energy_above_hull_meV_per_atom": 51, "band_gap_eV": 0.0, "band_gap_with_spin_orbit_eV": 0.0, "magnetic_order": "none"}, "notes_on_the_results": {"notes": ["When HSE06 is made self-consistent with spin–orbit coupling, there is still no gap."]}, "run_times": {"this_property": ["HSE06 single point with band energies (16 atoms, 48 k-points, bands at 10 k-points): 51 s on 16 vCPUs (AMD EPYC).", "r²SCAN+SOC single point with band energies (16 atoms, 72 k-points, with a search for the band edges over many further k-points): 89 s on 16 vCPUs (Intel Xeon).", "HSE06+SOC single point with band energies (16 atoms, 48 k-points, bands at 5 k-points): 25 min on 16 vCPUs (Intel Xeon).", "r²SCAN single point (16 atoms, 3×3×3 k-mesh): 20 s on 4 vCPUs (Intel Xeon).", "r²SCAN single point (16 atoms, 192 k-points): 14 s on 16 vCPUs (Intel Xeon).", "r²SCAN single point with band energies (16 atoms, 5×5×5 k-mesh, bands at 95 k-points): 19 s on 16 vCPUs (AMD EPYC).", "Together these used 7.3 vCPU-hours."]}}